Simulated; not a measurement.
{"series": "A free film of polar orthorhombic (Pca2₁) HfO2 with (010) faces, with its lattice free, bare", "what_changes": "the thickness", "about": "These values are gathered from the members' own records, and the series may have further members that aren't given here. A pair of members is compared in the methods that have both. The methods disagree on it if two put it in opposite orders, each by more than any stated margin, and it's otherwise too close to tell if one is within that margin. Signs are counted likewise. A percentage is null where the mean size is within the margin. Agreement between methods doesn't show that they're right.", "quantities": [{"quantity": "the mean surface energy of its two faces, in J/m²", "methods_and_checks": ["Single points, in VASP unless another code is named, on r²SCAN+rVV10 structures that the learned potential PET-MAD searched, at 0 K with static nuclei. One-shot HSE06 is HSE06's energy and levels on r²SCAN+rVV10's orbitals, without self-consistency. r²SCAN+rVV10's bare surface energies, as means over Wulff shapes, against 17 measured on oxides, nearly all by calorimetry on powders: 28% off on average (our mark is 25%), and 7 are too large in size; the changes between them are 79% off (mark 50%), and 37 of 49 go the right way. This missed our marks. The measurements disagree too: monoclinic ZrO2 has 3.45 J/m² by its heat of solution (Radha et al., 2009), and 1.93 by that of adsorbing water (Drazin and Castro, 2015). r²SCAN+rVV10's shifts of the outer atoms, against 18 from diffraction on TiO2, Al2O3, MgO and ZnO: 64% off on average (our mark is 40%), and 12 are too large in size; 16 of 18 have the right sign. This missed our marks. A search with twice the effort, from another seed, found a lower form, by over 0.02 J/m², in 0 of 40 bare films that keep their phase. The largest gain was 0.00 J/m², or 0% of their mean surface energy. The records give the forms so found, but a film with no such start may have missed as much."], "members": [{"member": "2 layers", "note": "It has left its phase, as it was cut."}, {"member": "4 layers", "note": "It isn't the lowest form, as even at the crystal's own lattice a film that we count as having left this phase lies 0.38 J/m² lower in r²SCAN+rVV10.", "r²SCAN+rVV10": 2.286, "r²SCAN": 2.032, "PBEsol": 1.874, "LDA": 2.104, "one-shot HSE06": 1.884, "HSE06": 1.879}, {"member": "6 layers", "note": "It isn't the lowest form, as even at the crystal's own lattice a film that we count as having left this phase lies 0.42 J/m² lower in r²SCAN+rVV10.", "r²SCAN+rVV10": 2.314, "r²SCAN": 2.059, "PBEsol": 1.9, "LDA": 2.127, "one-shot HSE06": 1.913, "HSE06": 1.907}, {"member": "8 layers", "note": "It isn't the lowest form, as even at the crystal's own lattice a film that we count as having left this phase lies 0.13 J/m² lower in r²SCAN+rVV10.", "r²SCAN+rVV10": 2.319, "r²SCAN": 2.064, "PBEsol": 1.904, "LDA": 2.131, "one-shot HSE06": 1.917, "HSE06": 1.911}], "agreement": {"margin": 0.02, "all methods": {"on_each_member's_sign": {"agree": 3, "disagree": 0}, "on_each_pair's_order": {"agree": 2, "disagree": 0, "too_close_to_tell": 1}}, "r²SCAN against r²SCAN+rVV10": {"on_each_member's_sign": {"agree": 3, "disagree": 0}, "on_each_pair's_order": {"agree": 2, "disagree": 0, "too_close_to_tell": 1}, "mean_difference": -0.255, "mean_absolute_difference_as_percent_of_the_mean_size": 11.0, "mean_absolute_difference_in_changes_between_members_as_percent_of_their_mean_size": 3.0}, "PBEsol against r²SCAN+rVV10": {"on_each_member's_sign": {"agree": 3, "disagree": 0}, "on_each_pair's_order": {"agree": 2, "disagree": 0, "too_close_to_tell": 1}, "mean_difference": -0.414, "mean_absolute_difference_as_percent_of_the_mean_size": 17.9, "mean_absolute_difference_in_changes_between_members_as_percent_of_their_mean_size": 9.1}, "LDA against r²SCAN+rVV10": {"on_each_member's_sign": {"agree": 3, "disagree": 0}, "on_each_pair's_order": {"agree": 2, "disagree": 0, "too_close_to_tell": 1}, "mean_difference": -0.186, "mean_absolute_difference_as_percent_of_the_mean_size": 8.1, "mean_absolute_difference_in_changes_between_members_as_percent_of_their_mean_size": 18.2}, "one-shot HSE06 against r²SCAN+rVV10": {"on_each_member's_sign": {"agree": 3, "disagree": 0}, "on_each_pair's_order": {"agree": 2, "disagree": 0, "too_close_to_tell": 1}, "mean_difference": -0.402, "mean_absolute_difference_as_percent_of_the_mean_size": 17.4, "mean_absolute_difference_in_changes_between_members_as_percent_of_their_mean_size": 3.0}, "HSE06 against r²SCAN+rVV10": {"on_each_member's_sign": {"agree": 3, "disagree": 0}, "on_each_pair's_order": {"agree": 2, "disagree": 0, "too_close_to_tell": 1}, "mean_difference": -0.407, "mean_absolute_difference_as_percent_of_the_mean_size": 17.7, "mean_absolute_difference_in_changes_between_members_as_percent_of_their_mean_size": 3.0}}}, {"quantity": "the film's energy over the compound's usual crystal, in meV per cation", "methods_and_checks": ["Single points, in VASP unless another code is named, on r²SCAN+rVV10 structures that the learned potential PET-MAD searched, at 0 K with static nuclei. One-shot HSE06 is HSE06's energy and levels on r²SCAN+rVV10's orbitals, without self-consistency. r²SCAN+rVV10's bare surface energies, as means over Wulff shapes, against 17 measured on oxides, nearly all by calorimetry on powders: 28% off on average (our mark is 25%), and 7 are too large in size; the changes between them are 79% off (mark 50%), and 37 of 49 go the right way. This missed our marks. The measurements disagree too: monoclinic ZrO2 has 3.45 J/m² by its heat of solution (Radha et al., 2009), and 1.93 by that of adsorbing water (Drazin and Castro, 2015). r²SCAN+rVV10's shifts of the outer atoms, against 18 from diffraction on TiO2, Al2O3, MgO and ZnO: 64% off on average (our mark is 40%), and 12 are too large in size; 16 of 18 have the right sign. This missed our marks. A search with twice the effort, from another seed, found a lower form, by over 0.02 J/m², in 0 of 40 bare films that keep their phase. The largest gain was 0.00 J/m², or 0% of their mean surface energy. The records give the forms so found, but a film with no such start may have missed as much."], "members": [{"member": "2 layers", "note": "It has left its phase, as it was cut.", "r²SCAN+rVV10": 933.7, "r²SCAN": 753.2, "PBEsol": 704.8, "LDA": 891.5, "one-shot HSE06": 624.3, "HSE06": 623.6}, {"member": "4 layers", "note": "It isn't the lowest form, as even at the crystal's own lattice a film that we count as having left this phase lies 0.38 J/m² lower in r²SCAN+rVV10.", "r²SCAN+rVV10": 983.6, "r²SCAN": 896.1, "PBEsol": 829.8, "LDA": 912.7, "one-shot HSE06": 845.8, "HSE06": 844.0}, {"member": "6 layers", "note": "It isn't the lowest form, as even at the crystal's own lattice a film that we count as having left this phase lies 0.42 J/m² lower in r²SCAN+rVV10.", "r²SCAN+rVV10": 678.4, "r²SCAN": 625.5, "PBEsol": 580.2, "LDA": 631.0, "one-shot HSE06": 595.7, "HSE06": 594.7}, {"member": "8 layers", "note": "It isn't the lowest form, as even at the crystal's own lattice a film that we count as having left this phase lies 0.13 J/m² lower in r²SCAN+rVV10.", "r²SCAN+rVV10": 521.0, "r²SCAN": 485.5, "PBEsol": 451.1, "LDA": 486.2, "one-shot HSE06": 465.6, "HSE06": 465.0}], "agreement": {"margin": 8.0, "all methods": {"on_each_member's_sign": {"agree": 4, "disagree": 0}, "on_each_pair's_order": {"agree": 6, "disagree": 0}}, "r²SCAN against r²SCAN+rVV10": {"on_each_member's_sign": {"agree": 4, "disagree": 0}, "on_each_pair's_order": {"agree": 6, "disagree": 0}, "mean_difference": -89.1, "mean_absolute_difference_as_percent_of_the_mean_size": 11.4, "mean_absolute_difference_in_changes_between_members_as_percent_of_their_mean_size": 28.6}, "PBEsol against r²SCAN+rVV10": {"on_each_member's_sign": {"agree": 4, "disagree": 0}, "on_each_pair's_order": {"agree": 6, "disagree": 0}, "mean_difference": -138.0, "mean_absolute_difference_as_percent_of_the_mean_size": 17.7, "mean_absolute_difference_in_changes_between_members_as_percent_of_their_mean_size": 32.4}, "LDA against r²SCAN+rVV10": {"on_each_member's_sign": {"agree": 4, "disagree": 0}, "on_each_pair's_order": {"agree": 6, "disagree": 0}, "mean_difference": -48.8, "mean_absolute_difference_as_percent_of_the_mean_size": 6.3, "mean_absolute_difference_in_changes_between_members_as_percent_of_their_mean_size": 6.9}, "one-shot HSE06 against r²SCAN+rVV10": {"on_each_member's_sign": {"agree": 4, "disagree": 0}, "on_each_pair's_order": {"agree": 6, "disagree": 0}, "mean_difference": -146.0, "mean_absolute_difference_as_percent_of_the_mean_size": 18.8, "mean_absolute_difference_in_changes_between_members_as_percent_of_their_mean_size": 49.7}, "HSE06 against r²SCAN+rVV10": {"on_each_member's_sign": {"agree": 4, "disagree": 0}, "on_each_pair's_order": {"agree": 6, "disagree": 0}, "mean_difference": -147.0, "mean_absolute_difference_as_percent_of_the_mean_size": 18.9, "mean_absolute_difference_in_changes_between_members_as_percent_of_their_mean_size": 49.8}}}, {"quantity": "the film's gap, in eV", "methods_and_checks": ["Single points, in VASP unless another code is named, on r²SCAN+rVV10 structures that the learned potential PET-MAD searched, at 0 K with static nuclei. One-shot HSE06 is HSE06's energy and levels on r²SCAN+rVV10's orbitals, without self-consistency. The crystals' ionisation energies in HSE06, one-shot or self-consistent, against 9 from photoemission on oxides and GaN: 7% off on average (our mark is 10%), and 3 are too large in size; the changes between them are 71% off (mark 50%), and 24 of 27 go the right way. This missed our marks. A search with twice the effort, from another seed, found a lower form, by over 0.02 J/m², in 0 of 40 bare films that keep their phase. The largest gain was 0.00 J/m², or 0% of their mean surface energy. The records give the forms so found, but a film with no such start may have missed as much. One-shot gaps are wider than self-consistent ones by 10% in TiO2, 32% in CeO2, and within 5% of them in our other compounds that had both."], "members": [{"member": "2 layers", "note": "It has left its phase, as it was cut.", "r²SCAN+rVV10": 5.61, "one-shot HSE06": 6.91, "HSE06": 6.79}, {"member": "4 layers", "note": "It isn't the lowest form, as even at the crystal's own lattice a film that we count as having left this phase lies 0.38 J/m² lower in r²SCAN+rVV10.", "r²SCAN+rVV10": 4.26, "one-shot HSE06": 5.45, "HSE06": 5.33}, {"member": "6 layers", "note": "It isn't the lowest form, as even at the crystal's own lattice a film that we count as having left this phase lies 0.42 J/m² lower in r²SCAN+rVV10.", "r²SCAN+rVV10": 4.3, "one-shot HSE06": 5.48, "HSE06": 5.37}, {"member": "8 layers", "note": "It isn't the lowest form, as even at the crystal's own lattice a film that we count as having left this phase lies 0.13 J/m² lower in r²SCAN+rVV10.", "r²SCAN+rVV10": 4.3, "one-shot HSE06": 5.49, "HSE06": 5.38}], "agreement": {"margin": 0.05, "all methods": {"on_each_member's_sign": {"agree": 4, "disagree": 0}, "on_each_pair's_order": {"agree": 3, "disagree": 0, "too_close_to_tell": 3}}, "one-shot HSE06 against r²SCAN+rVV10": {"on_each_member's_sign": {"agree": 4, "disagree": 0}, "on_each_pair's_order": {"agree": 3, "disagree": 0, "too_close_to_tell": 3}, "mean_difference": 1.22, "mean_absolute_difference_as_percent_of_the_mean_size": 26.3, "mean_absolute_difference_in_changes_between_members_as_percent_of_their_mean_size": 8.9}, "HSE06 against r²SCAN+rVV10": {"on_each_member's_sign": {"agree": 4, "disagree": 0}, "on_each_pair's_order": {"agree": 3, "disagree": 0, "too_close_to_tell": 3}, "mean_difference": 1.1, "mean_absolute_difference_as_percent_of_the_mean_size": 23.8, "mean_absolute_difference_in_changes_between_members_as_percent_of_their_mean_size": 8.4}}}, {"quantity": "the crystal's ionisation energy through the film's faces, as their mean, in eV", "methods_and_checks": ["Single points, in VASP unless another code is named, on r²SCAN+rVV10 structures that the learned potential PET-MAD searched, at 0 K with static nuclei. One-shot HSE06 is HSE06's energy and levels on r²SCAN+rVV10's orbitals, without self-consistency. The crystals' ionisation energies in HSE06, one-shot or self-consistent, against 9 from photoemission on oxides and GaN: 7% off on average (our mark is 10%), and 3 are too large in size; the changes between them are 71% off (mark 50%), and 24 of 27 go the right way. This missed our marks. A search with twice the effort, from another seed, found a lower form, by over 0.02 J/m², in 0 of 40 bare films that keep their phase. The largest gain was 0.00 J/m², or 0% of their mean surface energy. The records give the forms so found, but a film with no such start may have missed as much. One-shot gaps are wider than self-consistent ones by 10% in TiO2, 32% in CeO2, and within 5% of them in our other compounds that had both."], "members": [{"member": "2 layers", "note": "It has left its phase, as it was cut."}, {"member": "4 layers", "note": "It isn't the lowest form, as even at the crystal's own lattice a film that we count as having left this phase lies 0.38 J/m² lower in r²SCAN+rVV10.", "r²SCAN+rVV10": 7.99, "one-shot HSE06": 8.75, "HSE06": 8.75}, {"member": "6 layers", "note": "It isn't the lowest form, as even at the crystal's own lattice a film that we count as having left this phase lies 0.42 J/m² lower in r²SCAN+rVV10.", "r²SCAN+rVV10": 7.94, "one-shot HSE06": 8.7, "HSE06": 8.7}, {"member": "8 layers", "note": "It isn't the lowest form, as even at the crystal's own lattice a film that we count as having left this phase lies 0.13 J/m² lower in r²SCAN+rVV10.", "r²SCAN+rVV10": 7.87, "one-shot HSE06": 8.63, "HSE06": 8.63}], "agreement": {"margin": 0.05, "all methods": {"on_each_member's_sign": {"agree": 3, "disagree": 0}, "on_each_pair's_order": {"agree": 2, "disagree": 0, "too_close_to_tell": 1}}, "one-shot HSE06 against r²SCAN+rVV10": {"on_each_member's_sign": {"agree": 3, "disagree": 0}, "on_each_pair's_order": {"agree": 2, "disagree": 0, "too_close_to_tell": 1}, "mean_difference": 0.76, "mean_absolute_difference_as_percent_of_the_mean_size": 9.6, "mean_absolute_difference_in_changes_between_members_as_percent_of_their_mean_size": 0.0}, "HSE06 against r²SCAN+rVV10": {"on_each_member's_sign": {"agree": 3, "disagree": 0}, "on_each_pair's_order": {"agree": 2, "disagree": 0, "too_close_to_tell": 1}, "mean_difference": 0.76, "mean_absolute_difference_as_percent_of_the_mean_size": 9.6, "mean_absolute_difference_in_changes_between_members_as_percent_of_their_mean_size": 0.0}}}, {"quantity": "the mean strain of the free lattice, in per cent", "methods_and_checks": ["Single points, in VASP unless another code is named, on r²SCAN+rVV10 structures that the learned potential PET-MAD searched, at 0 K with static nuclei. One-shot HSE06 is HSE06's energy and levels on r²SCAN+rVV10's orbitals, without self-consistency. It hasn't been checked against measurements. A search with twice the effort, from another seed, found a lower form, by over 0.02 J/m², in 0 of 40 bare films that keep their phase. The largest gain was 0.00 J/m², or 0% of their mean surface energy. The records give the forms so found, but a film with no such start may have missed as much."], "members": [{"member": "2 layers", "note": "It has left its phase, as it was cut.", "r²SCAN+rVV10": -1.33}, {"member": "4 layers", "note": "It isn't the lowest form, as even at the crystal's own lattice a film that we count as having left this phase lies 0.38 J/m² lower in r²SCAN+rVV10.", "r²SCAN+rVV10": 0.4}, {"member": "6 layers", "note": "It isn't the lowest form, as even at the crystal's own lattice a film that we count as having left this phase lies 0.42 J/m² lower in r²SCAN+rVV10.", "r²SCAN+rVV10": 0.19}, {"member": "8 layers", "note": "It isn't the lowest form, as even at the crystal's own lattice a film that we count as having left this phase lies 0.13 J/m² lower in r²SCAN+rVV10.", "r²SCAN+rVV10": 0.12}]}, {"quantity": "the polar shift in the film's middle, as a percentage of the crystal's", "methods_and_checks": ["Single points, in VASP unless another code is named, on r²SCAN+rVV10 structures that the learned potential PET-MAD searched, at 0 K with static nuclei. One-shot HSE06 is HSE06's energy and levels on r²SCAN+rVV10's orbitals, without self-consistency. It hasn't been checked against measurements. A search with twice the effort, from another seed, found a lower form, by over 0.02 J/m², in 0 of 40 bare films that keep their phase. The largest gain was 0.00 J/m², or 0% of their mean surface energy. The records give the forms so found, but a film with no such start may have missed as much."], "members": [{"member": "2 layers", "note": "It has left its phase, as it was cut."}, {"member": "4 layers", "note": "It isn't the lowest form, as even at the crystal's own lattice a film that we count as having left this phase lies 0.38 J/m² lower in r²SCAN+rVV10.", "r²SCAN+rVV10": 104.0}, {"member": "6 layers", "note": "It isn't the lowest form, as even at the crystal's own lattice a film that we count as having left this phase lies 0.42 J/m² lower in r²SCAN+rVV10.", "r²SCAN+rVV10": 101.0}, {"member": "8 layers", "note": "It isn't the lowest form, as even at the crystal's own lattice a film that we count as having left this phase lies 0.13 J/m² lower in r²SCAN+rVV10.", "r²SCAN+rVV10": 100.0}]}]}